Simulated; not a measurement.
{"material": "In₀.₂₅Al₀.₄₃₇₅Ga₀.₃₁₂₅N/In₀.₂₅Al₀.₇₅N on GaN(0001)", "family": "junctions of wurtzite nitrides and oxides", "design": {"substrate": "GaN", "face": "0001", "first": "In0.25Al0.4375Ga0.3125N", "second": "In0.25Al0.75N"}, "junction": "In₀.₂₅Al₀.₄₃₇₅Ga₀.₃₁₂₅N/In₀.₂₅Al₀.₇₅N on GaN(0001)", "substrate": "GaN", "face": "0001", "method": "VASP 6.6.1, with our DFT code for larger cells. Each layer is strained to the substrate's lattice and relaxed in r²SCAN+rVV10. Its band edges are HSE06's, plus the shift that spin–orbit coupling gives the valence edge in r²SCAN. A superlattice of the two, relaxed in r²SCAN, lines them up. An alloy's conduction edge is the centre of its lowest unfolded valley. For both layers, our DFT code then relaxed the small cell and several random ones of 256 atoms in r²SCAN+rVV10, under the same strain, and calculated their levels in HSE06. The random cells' mean edges take the place of the small cell's. They are lined up with that cell by the mean potential at their atoms. The two programs' energies are matched at the small cell's highest filled and lowest empty levels, and our DFT code's unfolded weights are scaled to match VASP's in the small cell. The superlattice, the spin–orbit shift and the structures that are shown are the small cell's.", "check_against_measurements": {"summary": "Against ten measured wurtzite junctions, all with GaN or ZnO as one side, changes in the barrier for holes were worse than predicting none. That comes from ScAlN on GaN, which missed a second-hand value (Jin et al., 2020, as quoted by Lonergan et al., 2026) by 0.79 eV. Our DFT code gives the same barrier within 0.01, and the cause is unchecked. Scandium was left out of these rules after that was seen. The other nine missed by 0.07 on average, where their measured barriers average only 0.11 and none is over 0.25, so they miss the bar too. Of four barriers for electrons, two came out at about half the measured value, and one at over twice it. Larger barriers are unchecked, and the gaps weren't scored.", "properties": {"barrier for electrons": {"bar": "missed, with only four measured junctions against the six needed, which were 0.18 eV off on barriers that average 0.33", "least_change_taken_as_resolved": "0.35 eV"}, "barrier for holes": {"bar": "missed, with an error in a change of 0.25 eV, or 0.09 without one junction with scandium, where predicting no change has 0.17 and the bar is half of that", "least_change_taken_as_resolved": "0.35 eV"}}, "failed": {"barrier for holes, counting one junction with scandium, which was then left out of the family": "an error in a change of 0.25 eV, against a bar of 0.09 and 0.17 for predicting no change"}}, "limits": "The atoms are at rest and the interfaces abrupt. Each layer is taken as coherent and uniform, whether or not it could be grown so. This method's gaps are mostly too small, by up to about 0.3 eV in cubic III–V compounds, 0.5 in cubic II–VI ones and 0.9 in ZnO, so it can close a narrow gap that is really open. On this polar face the layers' polarisation gives them fields. The barriers are the steps at the interfaces, without those. In both layers, the small cell lines indium up in a chain, which tends to lift and split its top valence levels. That is why the edges are from larger cells. The splitting and the structures that are shown, the superlattice's too, have the chain, and aren't the random alloy's. The random cells' standard errors are only from the scatter between them, and their edges aren't known to have converged with their size. In both layers, the highest level of some random cells is a tail state with little of Γ's weight, and their band itself lies lower. The line-up is the mean over two cuts of the alloy's cell, of which the first is shown. The check against measurements was made without the larger cells, so it doesn't test that step.", "definition": "A barrier is the step in energy that a carrier meets in passing from the first layer into the second, as the mean of the superlattice's two interfaces. For electrons it is the second layer's conduction edge less the first's, and for holes the first layer's valence edge less the second's.", "barriers_eV": {"HSE06": {"electrons": 0.285, "holes": 0.213}, "HSE06 with spin–orbit coupling": {"electrons": 0.285, "holes": 0.216}}, "alignment_as_calculated": "of type I, with both carriers in the first layer, though its smaller barrier is near enough to zero for the method's error to change the type", "fields_along_0001_in_the_superlattices_layers_MV_per_cm": [-1.9, 1.6], "first_layer": {"material": "In0.25Al0.4375Ga0.3125N", "cell": "one special quasirandom structure of 32 atoms, and 12 random cells of 256 for its edges", "unstrained_a_by_Vegards_law_A": 3.237, "mean_strain_in_plane_percent": -1.7, "strain_along_growth_axis_percent": 1.42, "mean_tensile_stress_in_plane_GPa": -6.5, "mean_bond_lengths_A": {"Al–N": 1.9, "Ga–N": 1.952, "In–N": 2.095}, "band_gap_eV": {"HSE06": 3.059, "HSE06 with spin–orbit coupling": 3.058}, "standard_errors_of_the_random_cells_mean_eV": {"valence_edge": 0.024, "conduction_edge": 0.007, "gap": 0.029}, "small_cells_HSE06_valleys_above_its_own_conduction_edge_eV": {"Γ": [0.0], "U": [2.1, 2.04, 2.07], "K": [2.66], "M": [3.09, 3.03, 2.99]}, "small_cells_r2SCAN_splitting_of_top_two_valence_bands_by_strain_and_its_low_symmetry_eV": 0.086, "small_cells_own_highest_level_above_the_valence_edge_eV": 0.205, "structure_before_relaxing": {"cell_A": [[6.364, 0.0, 0.0], [-3.182, 5.511, 0.0], [0.0, 0.0, 10.552]], "symbols": ["In", "N", "Ga", "N", "Ga", "N", "Al", "N", "Ga", "N", "Al", "N", "In", "N", "Al", "N", "Al", "N", "Al", "N", "Ga", "N", "In", "N", "Al", "N", "Al", "N", "In", "N", "Ga", "N"], "positions_A": [[0.0, 1.837, 1.319], [0.0, 1.837, 3.297], [1.591, 0.919, 3.957], [1.591, 0.919, 0.66], [0.0, 1.837, 6.595], [0.0, 1.837, 8.573], [1.591, 0.919, 9.233], [1.591, 0.919, 5.935], [-1.591, 4.593, 1.319], [-1.591, 4.593, 3.297], [0.0, 3.674, 3.957], [0.0, 3.674, 0.66], [-1.591, 4.593, 6.595], [-1.591, 4.593, 8.573], [0.0, 3.674, 9.233], [0.0, 3.674, 5.935], [3.182, 1.837, 1.319], [3.182, 1.837, 3.297], [4.773, 0.919, 3.957], [4.773, 0.919, 0.66], [3.182, 1.837, 6.595], [3.182, 1.837, 8.573], [4.773, 0.919, 9.233], [4.773, 0.919, 5.935], [1.591, 4.593, 1.319], [1.591, 4.593, 3.297], [3.182, 3.674, 3.957], [3.182, 3.674, 0.66], [1.591, 4.593, 6.595], [1.591, 4.593, 8.573], [3.182, 3.674, 9.233], [3.182, 3.674, 5.935]]}, "structure_after_relaxing": {"cell_A": [[6.364, 0.0, 0.0], [-3.182, 5.511, 0.0], [0.0, 0.0, 10.592]], "symbols": ["In", "N", "Ga", "N", "Ga", "N", "Al", "N", "Ga", "N", "Al", "N", "In", "N", "Al", "N", "Al", "N", "Al", "N", "Ga", "N", "In", "N", "Al", "N", "Al", "N", "In", "N", "Ga", "N"], "positions_A": [[0.038, 1.837, 1.381], [-0.036, 1.844, 3.476], [1.601, 0.915, 3.975], [1.738, 0.906, 0.569], [0.002, 1.861, 6.565], [0.121, 1.923, 8.586], [1.608, 0.948, 9.262], [1.59, 1.002, 5.91], [-1.565, 4.609, 1.306], [-1.587, 4.563, 3.292], [-0.008, 3.673, 3.937], [0.05, 3.789, 0.615], [-1.609, 4.57, 6.673], [-1.566, 4.605, 8.812], [0.015, 3.674, 9.325], [-0.018, 3.588, 5.785], [3.175, 1.823, 1.373], [3.197, 1.839, 3.27], [4.748, 0.92, 3.948], [4.652, 0.844, 0.834], [3.171, 1.862, 6.555], [3.058, 1.894, 8.525], [4.758, 0.946, 9.314], [4.762, 1.019, 5.862], [1.576, 4.584, 1.38], [1.577, 4.587, 3.308], [3.179, 3.656, 3.866], [3.147, 3.644, 0.765], [1.603, 4.571, 6.604], [1.57, 4.466, 8.711], [3.168, 3.65, 9.373], [3.194, 3.569, 5.725]]}}, "second_layer": {"material": "In0.25Al0.75N", "cell": "one special quasirandom structure of 32 atoms, and 12 random cells of 256 for its edges", "unstrained_a_by_Vegards_law_A": 3.212, "mean_strain_in_plane_percent": -0.93, "strain_along_growth_axis_percent": 0.93, "mean_tensile_stress_in_plane_GPa": -3.3, "mean_bond_lengths_A": {"Al–N": 1.905, "In–N": 2.1}, "band_gap_eV": {"HSE06": 3.557, "HSE06 with spin–orbit coupling": 3.56}, "standard_errors_of_the_random_cells_mean_eV": {"valence_edge": 0.025, "conduction_edge": 0.009, "gap": 0.03}, "small_cells_HSE06_valleys_above_its_own_conduction_edge_eV": {"Γ": [0.0], "U": [1.8, 1.79, 1.79], "K": [2.21], "M": [2.65, 2.62, 2.6]}, "small_cells_r2SCAN_splitting_of_top_two_valence_bands_by_strain_and_its_low_symmetry_eV": 0.212, "small_cells_own_highest_level_above_the_valence_edge_eV": 0.071, "structure_before_relaxing": {"cell_A": [[6.364, 0.0, 0.0], [-3.182, 5.511, 0.0], [0.0, 0.0, 10.37]], "symbols": ["In", "N", "Al", "N", "Al", "N", "Al", "N", "Al", "N", "In", "N", "Al", "N", "Al", "N", "Al", "N", "Al", "N", "In", "N", "Al", "N", "Al", "N", "Al", "N", "In", "N", "Al", "N"], "positions_A": [[0.0, 1.837, 1.296], [0.0, 1.837, 3.241], [1.591, 0.919, 3.889], [1.591, 0.919, 0.648], [0.0, 1.837, 6.481], [0.0, 1.837, 8.426], [1.591, 0.919, 9.074], [1.591, 0.919, 5.833], [-1.591, 4.593, 1.296], [-1.591, 4.593, 3.241], [0.0, 3.674, 3.889], [0.0, 3.674, 0.648], [-1.591, 4.593, 6.481], [-1.591, 4.593, 8.426], [0.0, 3.674, 9.074], [0.0, 3.674, 5.833], [3.182, 1.837, 1.296], [3.182, 1.837, 3.241], [4.773, 0.919, 3.889], [4.773, 0.919, 0.648], [3.182, 1.837, 6.481], [3.182, 1.837, 8.426], [4.773, 0.919, 9.074], [4.773, 0.919, 5.833], [1.591, 4.593, 1.296], [1.591, 4.593, 3.241], [3.182, 3.674, 3.889], [3.182, 3.674, 0.648], [1.591, 4.593, 6.481], [1.591, 4.593, 8.426], [3.182, 3.674, 9.074], [3.182, 3.674, 5.833]]}, "structure_after_relaxing": {"cell_A": [[6.364, 0.0, 0.0], [-3.182, 5.511, 0.0], [0.0, 0.0, 10.408]], "symbols": ["In", "N", "Al", "N", "Al", "N", "Al", "N", "Al", "N", "In", "N", "Al", "N", "Al", "N", "Al", "N", "Al", "N", "In", "N", "Al", "N", "Al", "N", "Al", "N", "In", "N", "Al", "N"], "positions_A": [[0.014, 1.835, 1.274], [0.015, 1.711, 3.361], [1.579, 0.891, 3.894], [1.717, 0.845, 0.571], [-0.004, 1.798, 6.531], [-0.014, 1.81, 8.501], [1.592, 0.897, 9.108], [1.482, 0.834, 5.826], [-1.594, 4.614, 1.245], [-1.696, 4.683, 3.125], [-0.018, 3.708, 3.943], [-0.018, 3.819, 0.591], [-1.616, 4.593, 6.532], [-1.632, 4.587, 8.469], [-0.03, 3.68, 9.098], [-0.114, 3.601, 6.071], [3.171, 1.817, 1.283], [3.17, 1.826, 3.239], [4.784, 0.911, 3.844], [4.645, 0.863, 0.628], [3.193, 1.857, 6.5], [3.18, 1.849, 8.637], [4.755, 0.915, 9.172], [4.905, 0.982, 5.718], [1.582, 4.607, 1.238], [1.694, 4.664, 3.147], [3.198, 3.702, 3.767], [3.186, 3.665, 0.696], [1.656, 4.598, 6.568], [1.603, 4.586, 8.69], [3.189, 3.671, 9.203], [3.339, 3.761, 5.649]]}}, "superlattice_before_relaxing": {"cell_A": [[6.364, 0.0, 0.0], [-3.182, 5.511, 0.0], [0.0, 0.0, 31.5]], "symbols": ["In", "N", "Ga", "N", "Ga", "N", "Al", "N", "Ga", "N", "Al", "N", "In", "N", "Al", "N", "Al", "N", "Al", "N", "Ga", "N", "In", "N", "Al", "N", "Al", "N", "In", "N", "Ga", "N", "In", "N", "Ga", "N", "Ga", "N", "Al", "N", "Al", "N", "Al", "N", "Al", "N", "Al", "N", "In", "N", "Al", "N", "Al", "N", "Al", "N", "Al", "N", "In", "N", "Al", "N", "Al", "N", "Al", "N", "Al", "N", "In", "N", "Al", "N", "Al", "N", "Al", "N", "In", "N", "Al", "N", "In", "N", "Al", "N", "Al", "N", "In", "N", "Al", "N", "Al", "N", "Al", "N", "Al", "N"], "positions_A": [[0.038, 1.837, 1.381], [-0.036, 1.844, 3.476], [1.601, 0.915, 3.975], [1.738, 0.906, 0.569], [0.002, 1.861, 6.565], [0.121, 1.923, 8.586], [1.608, 0.948, 9.262], [1.59, 1.002, 5.91], [-1.565, 4.609, 1.306], [-1.587, 4.563, 3.292], [-0.008, 3.673, 3.937], [0.05, 3.789, 0.615], [-1.609, 4.57, 6.673], [-1.566, 4.605, 8.812], [0.015, 3.674, 9.325], [-0.018, 3.588, 5.785], [3.175, 1.823, 1.373], [3.197, 1.839, 3.27], [4.748, 0.92, 3.948], [4.652, 0.844, 0.834], [3.171, 1.862, 6.555], [3.058, 1.894, 8.525], [4.758, 0.946, 9.314], [4.762, 1.019, 5.862], [1.576, 4.584, 1.38], [1.577, 4.587, 3.308], [3.179, 3.656, 3.866], [3.147, 3.644, 0.765], [1.603, 4.571, 6.604], [1.57, 4.466, 8.711], [3.168, 3.65, 9.373], [3.194, 3.569, 5.725], [0.038, 1.837, 11.973], [-0.036, 1.844, 14.068], [1.601, 0.915, 14.567], [1.738, 0.906, 11.161], [-1.565, 4.609, 11.898], [-1.587, 4.563, 13.884], [-0.008, 3.673, 14.529], [0.05, 3.789, 11.207], [3.175, 1.823, 11.965], [3.197, 1.839, 13.862], [4.748, 0.92, 14.54], [4.652, 0.844, 11.426], [1.576, 4.584, 11.972], [1.577, 4.587, 13.9], [3.179, 3.656, 14.458], [3.147, 3.644, 11.357], [0.014, 1.835, 17.162], [0.015, 1.711, 19.249], [1.579, 0.891, 19.782], [1.717, 0.845, 16.46], [-0.004, 1.798, 22.419], [-0.014, 1.81, 24.389], [1.592, 0.897, 24.996], [1.482, 0.834, 21.714], [-1.594, 4.614, 17.133], [-1.696, 4.683, 19.013], [-0.018, 3.708, 19.831], [-0.018, 3.819, 16.479], [-1.616, 4.593, 22.42], [-1.632, 4.587, 24.357], [-0.03, 3.68, 24.986], [-0.114, 3.601, 21.959], [3.171, 1.817, 17.171], [3.17, 1.826, 19.127], [4.784, 0.911, 19.732], [4.645, 0.863, 16.516], [3.193, 1.857, 22.388], [3.18, 1.849, 24.525], [4.755, 0.915, 25.061], [4.905, 0.982, 21.606], [1.582, 4.607, 17.126], [1.694, 4.664, 19.035], [3.198, 3.702, 19.655], [3.186, 3.665, 16.584], [1.656, 4.598, 22.456], [1.603, 4.586, 24.578], [3.189, 3.671, 25.092], [3.339, 3.761, 21.537], [0.014, 1.835, 27.57], [0.015, 1.711, 29.657], [1.579, 0.891, 30.19], [1.717, 0.845, 26.868], [-1.594, 4.614, 27.541], [-1.696, 4.683, 29.421], [-0.018, 3.708, 30.24], [-0.018, 3.819, 26.887], [3.171, 1.817, 27.579], [3.17, 1.826, 29.535], [4.784, 0.911, 30.14], [4.645, 0.863, 26.924], [1.582, 4.607, 27.534], [1.694, 4.664, 29.443], [3.198, 3.702, 30.063], [3.186, 3.665, 26.992]]}, "superlattice_after_relaxing": {"cell_A": [[6.364, 0.0, 0.0], [-3.182, 5.511, 0.0], [0.0, 0.0, 31.5]], "symbols": ["In", "N", "Ga", "N", "Ga", "N", "Al", "N", "Ga", "N", "Al", "N", "In", "N", "Al", "N", "Al", "N", "Al", "N", "Ga", "N", "In", "N", "Al", "N", "Al", "N", "In", "N", "Ga", "N", "In", "N", "Ga", "N", "Ga", "N", "Al", "N", "Al", "N", "Al", "N", "Al", "N", "Al", "N", "In", "N", "Al", "N", "Al", "N", "Al", "N", "Al", "N", "In", "N", "Al", "N", "Al", "N", "Al", "N", "Al", "N", "In", "N", "Al", "N", "Al", "N", "Al", "N", "In", "N", "Al", "N", "In", "N", "Al", "N", "Al", "N", "In", "N", "Al", "N", "Al", "N", "Al", "N", "Al", "N"], "positions_A": [[-0.01, 1.75, 1.314], [-0.033, 1.834, 3.434], [1.611, 0.926, 3.944], [1.734, 0.841, 0.58], [0.014, 1.866, 6.55], [0.131, 1.934, 8.592], [1.613, 0.959, 9.276], [1.602, 1.008, 5.894], [-1.615, 4.582, 1.351], [-1.601, 4.564, 3.317], [0.005, 3.671, 3.885], [0.031, 3.773, 0.841], [-1.596, 4.572, 6.651], [-1.555, 4.618, 8.81], [0.022, 3.684, 9.332], [-0.005, 3.588, 5.753], [3.183, 1.801, 1.273], [3.224, 1.842, 3.206], [4.762, 0.928, 3.943], [4.622, 0.796, 0.591], [3.177, 1.861, 6.563], [3.068, 1.899, 8.543], [4.774, 0.959, 9.334], [4.768, 1.024, 5.861], [1.596, 4.59, 1.358], [1.608, 4.608, 3.291], [3.183, 3.65, 3.866], [3.131, 3.636, 0.628], [1.604, 4.575, 6.599], [1.576, 4.481, 8.719], [3.178, 3.662, 9.371], [3.194, 3.562, 5.73], [0.046, 1.863, 12.039], [-0.031, 1.877, 14.169], [1.638, 0.915, 14.58], [1.736, 0.924, 11.194], [-1.564, 4.618, 11.913], [-1.588, 4.568, 13.91], [0.005, 3.735, 14.588], [0.057, 3.8, 11.227], [3.182, 1.85, 11.98], [3.205, 1.882, 13.885], [4.727, 0.911, 14.549], [4.667, 0.865, 11.463], [1.59, 4.593, 11.983], [1.592, 4.591, 13.912], [3.18, 3.684, 14.54], [3.155, 3.661, 11.359], [-0.009, 1.848, 17.091], [0.016, 1.718, 19.199], [1.58, 0.897, 19.744], [1.737, 0.864, 16.499], [-0.004, 1.798, 22.407], [-0.018, 1.803, 24.388], [1.581, 0.889, 25.015], [1.479, 0.834, 21.689], [-1.594, 4.621, 17.106], [-1.697, 4.679, 18.99], [-0.009, 3.71, 19.804], [0.001, 3.857, 16.47], [-1.616, 4.593, 22.41], [-1.634, 4.581, 24.358], [-0.038, 3.667, 25.005], [-0.115, 3.6, 21.937], [3.187, 1.841, 17.145], [3.183, 1.84, 19.102], [4.794, 0.921, 19.715], [4.623, 0.859, 16.432], [3.189, 1.85, 22.387], [3.172, 1.837, 24.531], [4.752, 0.909, 25.069], [4.904, 0.981, 21.593], [1.597, 4.625, 17.104], [1.709, 4.674, 19.012], [3.203, 3.708, 19.653], [3.184, 3.681, 16.482], [1.648, 4.599, 22.459], [1.593, 4.578, 24.585], [3.185, 3.663, 25.092], [3.333, 3.758, 21.537], [-0.006, 1.813, 27.643], [-0.014, 1.681, 29.761], [1.609, 0.879, 30.197], [1.697, 0.832, 26.9], [-1.615, 4.593, 27.575], [-1.733, 4.653, 29.471], [-0.008, 3.723, 30.239], [-0.031, 3.795, 26.918], [3.166, 1.813, 27.585], [3.166, 1.826, 29.531], [4.728, 0.87, 30.193], [4.64, 0.852, 26.934], [1.581, 4.592, 27.542], [1.704, 4.65, 29.443], [3.161, 3.673, 30.152], [3.179, 3.654, 26.988]]}, "run_times": ["r²SCAN+rVV10 relaxation of the 32-atom cell in our DFT code, 2 runs (32 atoms): 13 to 16 s each on 16 vCPUs (AMD EPYC).", "HSE06 levels of the 32-atom cell in our DFT code, 2 runs (32 atoms): 23 to 58 s each on 16 vCPUs (AMD EPYC, Intel Xeon).", "r²SCAN+rVV10 relaxation of a random cell of 256 atoms in our DFT code, 24 runs (256 atoms): 121 to 390 s each on 32 vCPUs (AMD EPYC, Intel Xeon).", "HSE06 levels of a random cell of 256 atoms in our DFT code, 6 runs (256 atoms): 106 to 371 s each on 32 vCPUs (AMD EPYC, Intel Xeon).", "HSE06 levels of a random cell of 256 atoms in our DFT code, 6 runs (256 atoms): 16 to 28 s each on one H100.", "HSE06 levels of a random cell of 256 atoms in our DFT code, 12 runs (256 atoms): 11 to 18 s each on one H200."]}